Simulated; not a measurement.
{"formula": "Ca2YHfSb4", "space_group": "P2/m", "property": "Mössbauer parameters", "of": {"nucleus": "121Sb"}, "method": {"name": "r²SCAN+rVV10", "program": "dft", "known_error": "In our tests its isomer shifts missed 16 measured ones by 0.5 mm/s on average, and its quadrupole couplings missed 83 measured ones of various elements, three of them Sb's, by 10% in the median."}, "notes": ["The parameters are for atoms at rest. Velocities are for the γ ray of 37.13 keV. The coupling is eQVzz, for the ground level's tabulated quadrupole moment Q of −543 mb (Stone, IAEA, INDC(NDS)-0833, 2021). A site's number counts its element's sites in the structure's order.", "The isomer shift is against InSb, from the density at the nucleus by a straight line that is fitted to the measured shifts of 16 sites. In our tests that line put InSb itself at +0.47 mm/s, and not at zero. How well it ranks similar crystals hasn't been tested.", "Spin–orbit coupling is left out, which can move the gradients at and beside Hf and Sb. In our tests it moved some heavy elements' by next to nothing, and Bi's in Bi₂Se₃ by over half.", "Where the asymmetry is near 1, the signs and Vzz's axis say little."], "values": {"sites": {"Sb1": {"isomer_shift_mm_per_s": 1.02, "quadrupole_coupling_mm_per_s": -1.78, "Vzz_1e21_V_per_m2": 4.07, "asymmetry": 0.89, "Vzz_axis": "towards a neighbouring Hf"}, "Sb2": {"isomer_shift_mm_per_s": 1.09, "quadrupole_coupling_mm_per_s": 2.18, "Vzz_1e21_V_per_m2": -4.96, "asymmetry": 0.55, "Vzz_axis": "at 78° to its shortest bond (to Hf)"}}, "mean_isomer_shift_mm_per_s": 1.06}, "structure": {"cell": {"a": 7.459, "b": 4.281, "c": 7.704, "beta": 108.53}, "sites": [["Ca", "1a", 0, 0, 0], ["Ca", "1e", 0.5, 0.5, 0], ["Y", "1f", 0, 0.5, 0.5], ["Hf", "1g", 0.5, 0, 0.5], ["Sb", "2m", 0.2572, 0, 0.7339], ["Sb", "2n", 0.2695, 0.5, 0.273]], "relaxed_in": "r²SCAN+rVV10", "starting_structure": "a calculated one from the Alexandria database"}, "ground_state": {"method": "r²SCAN+rVV10", "program": "dft", "energy_above_hull_meV_per_atom": 38, "magnetic_order": "none"}, "notes_on_the_results": {"notes": ["By Löwdin's projections, Sb1's valence shell holds 1.57 s and 3.98 p electrons, of which the p orbital along the axis of Vzz holds 1.31 electrons, and the two across it 1.33 each on average; Sb2's valence shell holds 1.58 s and 3.97 p electrons, of which the p orbital along the axis of Vzz holds 1.34 electrons, and the two across it 1.31 each on average. These counts move charge from anions to cations, so they compare only between sites with like neighbours, and to about 0.03 electron. In our tests an imbalance of under 0.2 electron followed the gradient poorly. In a few test crystals an s electron was worth about −19 mm/s of shift, and a p electron +1."]}, "run_times": {"this_property": ["r²SCAN+rVV10 single point with electric field gradients, 2 runs (8 atoms): 18 s (784 k-points) and 34 s (1,760 k-points) on 16 vCPUs (AMD EPYC).", "r²SCAN+rVV10 single point (8 atoms, 384 k-points): 18 s on 16 vCPUs (AMD EPYC).", "Together these used 19 vCPU-minutes."]}}